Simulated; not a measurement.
{"formula": "CrTiO4", "space_group": "P2/c", "property": "refractive index and optical absorption", "method": {"name": "r²SCAN+U by independent particles, moved to HSE06's gap, without excitons, local fields, phonons or spin–orbit coupling", "program": "dft", "known_error": "We have no test on magnets, and in our tests on 54 other crystals with direct gaps over 1.2 eV, it missed the refractive index measured below the gap by 3% on average."}, "notes": ["HSE06 can hold up moments and open a false gap in a compound that is really a metal, as many with one d electron or a mixed valence are.", "The onsets share the error of HSE06's gap. In our tests on 44 magnetic insulators of 3d metals, HSE06 missed the measured gap, mostly an edge of absorption, by 0.7 eV on average, and was usually too wide.", "Coordinates of k are in the reciprocal axes of the conventional cell.", "The remaining notes are on the crystal's structure and ground state.", "r²SCAN+U can choose the wrong magnetic order, or give one to a crystal that really has none."], "caution": "Some of these results are doubtful; see the notes after them.", "structure": {"cell": {"a": 4.447, "b": 5.384, "c": 4.93, "beta": 91.93}, "sites": [["Cr", "2e", 0, 0.1534, 0.25], ["Ti", "2f", 0.5, 0.6695, 0.25], ["O", "4g", 0.2252, 0.1177, 0.9196], ["O", "4g", 0.2679, 0.3764, 0.4094]], "relaxed_in": "r²SCAN+U (U = 1 eV on Cr and 1.4 eV on Ti)", "starting_structure": "a calculated one from the Alexandria database"}, "values": {"refractive_index_at_long_wavelengths": 2.87, "electronic_permittivity": 8.22, "refractive_index_at_589_nm": 2.81, "refractive_index_at_589_nm_by_polarisation": {"at 28° from a": 3.05, "at 26° from c": 2.73, "along b": 3.2}, "birefringence_at_long_wavelengths": 0.797, "birefringence_at_589_nm": 0.471, "abbe_number": null, "onset_of_direct_absorption_at_1_per_μm_eV": 1.76, "onset_above_band_gap_eV": 0.15, "onset_of_direct_absorption_at_10_per_μm_eV": 1.77, "direct_absorption_at_589_nm_per_μm": 28, "efficiency_of_an_ideal_solar_cell_0.5_μm_thick_by_direct_absorption_percent": 25.1}, "ground_state": {"method": "r²SCAN+U", "program": "dft", "energy_above_hull_meV_per_atom": 67, "magnetic_order": "ferromagnetic"}, "notes_on_the_results": {"notes": ["Every transition is moved up by 1.44 eV, which makes the least direct gap 1.76 eV, as in HSE06. The band gap in HSE06 is 1.61 eV, and without phonons nothing is absorbed between the two.", "The transition across r²SCAN+U's least direct gap, at a point near k = (0.29, 0.3, 0.21), is weak: its Kane energy 2|p|²/m is 0.13 eV, as a mean over polarisations. No transition at that point up to 3.0 eV higher has a mean Kane energy of 1 eV. But absorption is strong just above that gap, so the transition across the least direct gap doesn't describe the edge.", "The polarisations' onsets lie close together: their spread, from where one reaches 1 per μm to where all do, is 0.07 eV.", "Up to 9 eV, the mean ε₂, smoothed by 0.1 eV, has peaks of 8.5 at 1.9 eV, 3.4 at 3.3 eV and 8.1 at 5.4 eV.", "Light of 589 nm lies above the direct gap, so the index there is the real part of a complex one, which we haven't tested and which can change fast with the wavelength. The mean index doesn't rise from 656 nm to 486, where it is 3.55 and 2.52, so it has no Abbe number.", "Sunlight (AM1.5G) offers 25.1 mA/cm² above the band gap of 1.61 eV, of which a film 500 nm thick on a mirror, with no reflection at its front, absorbs 20.8 by direct transitions. With only the radiative loss of a perfect absorber with that gap, a film's efficiency would be 25.1%. That is as uncertain as the absorption near the edge.", "The shift exceeds the gap that it corrects, so the strength of the absorption near the edge is uncertain. Where that absorption is strong, the index is uncertain too, even at long wavelengths. In a magnet one shift for all transitions is crude, and those within an ion's own shell, which colour many such crystals, are missing.", "The remaining notes are on the crystal's structure and ground state.", "Another structure of this formula, one from Alexandria in space group P2_1/c, lies 17 meV per atom below the crystal.", "In our tests on oxides of tetravalent or pentavalent Cr, so narrow a gap in r²SCAN with a U was typically a quarter of HSE06's. So it may be several times too narrow, though the only one that we could set against measurement was too wide."]}, "run_times": {"this_property": ["HSE06 single point with band energies (12 atoms, 60 k-points, bands at 12 k-points, spin-polarised): 34 s on 16 vCPUs (AMD EPYC).", "r²SCAN+U single point with independent-particle optics (12 atoms, 336 k-points, 168-point k-mesh for the optics, 102 bands, k·p interpolation between the k-points, spin-polarised): 40 s on 16 vCPUs (AMD EPYC).", "r²SCAN+U single point with independent-particle optics (12 atoms, 336 k-points, 1 k-point for the optics, 34 empty bands, spin-polarised): 41 s on 16 vCPUs (Intel Xeon).", "Together these used 31 vCPU-minutes."]}}